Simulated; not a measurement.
{"formula": "AgGaCr4S8", "space_group": "F-43m", "property": "altermagnetism and spin splitting", "method": {"name": "r²SCAN", "program": "dft", "known_error": "Its classing of a given order agreed with a second analysis for all 137 antiferromagnets in our tests, so it is as sure as the calculated order and structure."}, "notes": ["In the calculated order, spins are parallel out to 3.48 Å, and opposed in 2/3 of the Cr–Cr pairs at 3.66 Å. The real crystal's pattern can be another.", "The remaining notes are on the crystal's structure and ground state.", "r²SCAN can choose the wrong magnetic order, or give one to a crystal that really has none."], "caution": "The crystal's structure or ground state is in some doubt; see the notes after the results.", "structure": {"cell": {"a": 10.099}, "sites": [["Ag", "4a", 0, 0, 0], ["Ga", "4c", 0.25, 0.25, 0.25], ["Cr", "16e", 0.6283, 0.6283, 0.6283], ["S", "16e", 0.3829, 0.3829, 0.3829], ["S", "16e", 0.8608, 0.8608, 0.8608]], "relaxed_in": "r²SCAN", "starting_structure": "a calculated one, made by putting other elements into a structure from the Materials Project or the Crystallography Open Database and relaxing it with the learned potential PET-OMat"}, "values": {"is_altermagnet": false, "largest_spin_moment_within_a_sphere_μB": 2.74, "best_other_order_less_best_altermagnet_meV_per_magnetic_atom": -49}, "ground_state": {"method": "r²SCAN", "program": "dft", "energy_above_hull_meV_per_atom": 0, "magnetic_order": "antiferromagnetic"}, "notes_on_the_results": {"notes": ["It isn't an altermagnet, since a translation takes one spin's atoms to the other's, which makes the two spins' bands the same at every k-point. Of the orders that were searched, the best altermagnet lies 49 meV per Cr higher. That compares the best order of each sort on the structure and k-points of the search's rougher runs, and so leaves out what each gains by relaxing.", "The remaining notes are on the crystal's structure and ground state.", "In its magnetic order, a distortion strains the crystal by up to 0.2%, which is averaged out in the structure that is given.", "Without a U, the gap in r²SCAN of a compound with moments on an open d shell can be several times too narrow."]}}